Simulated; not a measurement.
{"formula": "BaTe2", "space_group": "I4/mcm", "property": "point defect", "of": {"defect": "As on Te's site"}, "method": {"name": "DD-RSH-CAM supercell at one k-point, with the atoms held where r²SCAN+rVV10 left them after a search in PBEsol, and corrected for its size", "program": "VASP 6.6.1, with our DFT code for the band gap and the permittivities, and pydefect 0.10.1 for the correction", "known_error": "Four deep acceptors' levels were 0.4 to 1.2 eV deeper than measured."}, "notes": ["Charges from +1 to −1 were calculated, in a supercell of 48 atoms whose images lie 13.5 Å apart. There, at one mean-value k-point, away from Γ, VASP relaxed ten defect structures with PBEsol, and then, with r²SCAN+rVV10, the best at each charge that the defect held. A relaxation stops, often at its first step in the second functional, once it is predicted to gain under 4 meV more in the first or 8 meV in the second, and that gain is counted. One that runs out of steps may have up to 50 meV left. The size correction (after Kumagai and Oba) uses a static permittivity of 9.6 to 11.8 by axis.", "Only the nearest neighbours are listed, so longer bonds may be left out.", "The remaining notes are on the crystal's structure and ground state.", "Without spin–orbit coupling, a narrow gap in r²SCAN+rVV10 of a compound of Sb, Te, Hg or Tl can be too wide as well as too narrow."], "caution": "The crystal's structure or ground state is in some doubt; see the notes after the results.", "structure": {"cell": {"a": 7.204, "c": 8.925}, "sites": [["Ba", "4a", 0, 0, 0.25], ["Te", "8h", 0.1368, 0.6368, 0]], "relaxed_in": "r²SCAN+rVV10", "starting_structure": "a calculated one from the Materials Project"}, "values": {"host_band_gap_eV": 1.33, "stable_charges": [0, -1], "transition_levels": [{"charges": "0/-1", "above_valence_band_eV": 0.47, "below_conduction_band_eV": 0.86}]}, "ground_state": {"method": "r²SCAN+rVV10", "program": "our DFT code", "energy_above_hull_meV_per_atom": 0, "magnetic_order": "none"}, "notes_on_the_results": {"notes": ["VASP then ran DD-RSH-CAM on three of the defect's structures and on the perfect cell, with the atoms held. Those are the states that were stable in r²SCAN or might become so, and the hybrid hasn't tested any other charge. The valence-band top is the perfect cell's highest level, moved by r²SCAN's step from its k-point to the true top, and the gap of 1.3 eV is DD-RSH-CAM's by our DFT code. These values leave out spin–orbit coupling, which narrows the ground state's gap by 0.05 eV. DD-RSH-CAM's share of exact exchange falls from 100% at short range to 13% at long range, which is the inverse of the crystal's electronic permittivity, and is half way between at 0.4 Å.", "As the Fermi level rises through the gap, the defect's charge goes from 0 to −1. (0/−1) lies 0.47 eV above the valence-band top and 0.86 eV below the conduction-band bottom. No positive state was found to be stable in the gap (though the crossing (+1/0) lies only 0.23 eV inside the valence band).", "Counting from the valence-band top, the study from r²SCAN+rVV10's energies, in HSE06's gap of 1.1 eV, has (0/−1) at 0.31 eV. That puts (0/−1) 0.81 eV below HSE06's conduction-band bottom.", "At a charge of −1, it has 2 Te at 2.65 to 3.07 Å, where Te had 1 Te at 2.79 Å, and lies 0.3 Å off the site. At a charge of 0, with one unpaired electron and 46% of the atoms' spin on one As, it has 1 Te at 2.64 Å, where Te had 1 Te at 2.79 Å.", "The remaining notes are on the crystal's structure and ground state.", "Learned potentials relaxed some other structures of this formula and put them higher, and DFT didn't calculate them, so one may still be lower."]}, "run_times": {"this_property": ["Our DFT code, r²SCAN DFPT permittivity and Born charges with their ground state (6 atoms, 75 k-points, 7×7×7 k-mesh for the density and further k-points of its own for the field's response): 83 s on 4 vCPUs (AMD EPYC).", "Our DFT code, RPA@r²SCAN dielectric matrix at one q-point with its ground state (6 atoms, 4 k-points, 966 empty bands, 150 eV screening cutoff): 23 s on 16 vCPUs (AMD EPYC).", "Our DFT code, DD-RSH-CAM single point (6 atoms, 75 k-points): 48 s on 16 vCPUs (AMD EPYC).", "Our DFT code, DD-RSH-CAM's screened stand-in single point with band energies (6 atoms, 75 k-points, bands at 5 k-points): 80 s on 16 vCPUs (AMD EPYC).", "Our DFT code, r²SCAN single point, 2 runs (6 atoms): 7 s (75 k-points) and 7 s (192 k-points) on 4 vCPUs (AMD EPYC).", "Our DFT code, r²SCAN single point with band energies, 3 runs (6 atoms, 5×5×5 k-mesh): from 7 s (bands at 11 k-points) to 12 s (bands at 59 k-points) on 4 vCPUs (AMD EPYC), summing to 27 s.", "Our DFT code, HSE06 single point with band energies (6 atoms, 75 k-points, bands at 5 k-points): 80 s on 16 vCPUs (AMD EPYC).", "Our DFT code, r²SCAN DFPT Γ-point phonons, permittivity and Born charges with their ground state (6 atoms, 75 k-points, 7×7×7 k-mesh for the density and further k-points of its own for the field's response): 44 s on 16 vCPUs (AMD EPYC).", "pydefect, finite-size charge corrections, 10 runs: 2 s each on 4 vCPUs, summing to 20 s.", "Its runs, timed or not, include those on the perfect crystal, and the semilocal search for the defect's structures."]}}